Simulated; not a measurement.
{"formula": "ScPt2Sn", "space_group": "Pmmn", "property": "Mössbauer parameters", "of": {"nucleus": "119Sn"}, "method": {"name": "r²SCAN", "program": "dft", "known_error": "In our tests its isomer shifts missed 27 measured ones by 0.12 mm/s on average, and its splittings were typically a quarter off, and too large for tin(II)."}, "notes": ["The parameters are for atoms at rest. Velocities are for the γ ray of 23.87 keV. The splitting has the sign of eQVzz, for the excited level's tabulated quadrupole moment Q of −132 mb (Stone, IAEA, INDC(NDS)-0833, 2021).", "The isomer shift is against CaSnO₃ or SnO₂, from the density at the nucleus by a straight line that is fitted to the measured shifts of 27 sites. How well it ranks similar crystals hasn't been tested.", "Spin–orbit coupling is left out, which can move the gradients at and beside Pt and Sn. In our tests it moved some heavy elements' by next to nothing, and Bi's in Bi₂Se₃ by over half."], "caution": "The crystal's structure or ground state is in some doubt; see the notes after the results.", "structure": {"origin_choice": 2, "cell": {"a": 4.861, "b": 5.844, "c": 4.939}, "sites": [["Sc", "2a", 0.25, 0.25, 0.2075], ["Pt", "4e", 0.25, 0.0007, 0.6976], ["Sn", "2b", 0.25, 0.75, 0.2071]], "relaxed_in": "r²SCAN", "starting_structure": "a calculated one from the Alexandria database"}, "values": {"sites": {"Sn": {"isomer_shift_mm_per_s": 1.5, "quadrupole_splitting_mm_per_s": 0.63, "Vzz_1e21_V_per_m2": -7.54, "asymmetry": 0.04, "Vzz_axis": "along b (towards a neighbouring Sc)"}}}, "ground_state": {"method": "r²SCAN", "program": "dft", "energy_above_hull_meV_per_atom": 74, "magnetic_order": "none"}, "notes_on_the_results": {"notes": ["By Löwdin's projections, Sn's valence shell holds 1.40 s and 3.03 p electrons, of which the p orbital along the axis of Vzz holds 1.04 electrons, and the two across it 1.00 each on average. These counts move charge from anions to cations, so they compare only between sites with like neighbours, and to about 0.03 electron. In our tests an imbalance of under 0.2 electron followed the gradient poorly. In a few test crystals an s electron was worth about +3.6 mm/s of shift, and a p electron −0.4.", "The remaining notes are on the crystal's structure and ground state.", "Another structure of this formula, one built by analogy with a form of YPt₂Sn, in space group P6_3/mmc, lies 59 meV per atom below the crystal."]}, "run_times": {"this_property": ["r²SCAN single point with electric field gradients, 2 runs (8 atoms): 33 s (1,296 k-points) and 40 s (2,860 k-points) on 16 vCPUs (Intel Xeon).", "r²SCAN single point (8 atoms, 588 k-points): 43 s on 4 vCPUs (Intel Xeon).", "Together these used 22 vCPU-minutes."]}}